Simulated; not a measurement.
{"property": "charge levels of a point defect", "host": "silicon", "formula": "Si", "space_group": "Fd-3m", "defect": "an interstitial Li", "symbol": "Li_i", "method": "The defects' values and the gaps are calculated by DFT, and not measured. The main ones are the hybrid HSE06's, with r²SCAN's beside them where those were obtained. The program is the DFT code, a plane-wave PAW code, at 420 eV, with one mean-value k-point in each supercell. In every functional the cell is held at r²SCAN's lattice, and the host's sites and the distances between them are r²SCAN's. At each charge r²SCAN relaxed many starts in the small cell (sites, bonds made or broken, spins and random moves), and the best of those in the main cell. HSE06 then relaxed the best few at the charges that might be stable, with further starts where a carrier might settle on one atom. In the main cell the lowest states' energies add r²SCAN's change from that k-point to a 2×2×2 mesh. Charged cells have Kumagai and Oba's correction (Phys. Rev. B 89, 195205), by our own code, with the static permittivity. Band edges are the perfect crystal's in the same functional, a hybrid's from a coarse mesh plus r²SCAN's change to a fine one, and they aren't shifted to the measured gap. As a check of the size, r²SCAN's lowest structures were relaxed again in the large cell. There is no spin–orbit coupling, dispersion term or vibrational energy. Each run's spin is collinear and fixed. Open shells with no net spin were tried only on dangling bonds in a covalent crystal, or where some moments had turned over by themselves. Holes on separate anions were mostly tried only with parallel spins, so their net spin is undecided.", "known_error": "Against 60 measured levels of pairs, most of them in Si and none a deep one in an oxide, this method's HSE06 missed by 0.09 eV on average and by at most 0.42, so close levels or spins may be in the wrong order, and 14 of the 60 came out metastable or at or beyond a band's edge. Against 18 measured binding energies HSE06 missed by 0.21 eV on average and by at most 0.74, nearly always binding too strongly. Other functionals' values weren't checked against measurements. Levels in wide-gap oxides and nitrides are probably less sure, since they move with the share of exact exchange. The large cell moved about 95% of r²SCAN's levels and bindings by 0.09 eV or less, though it tends to move a layered host's further. Searching 61 defects again, with three times the random moves, found a lower state in HSE06 for 5 of them, by 0.2 to 0.5 eV, and at 7 of 183 stable charges.", "definitions": "Each charge has the lowest sites, shape and spin that were found for it, so a level may join states on unlike sites. Levels are thermodynamic. Stable charges, structures and unlabelled values are HSE06's. A level at or just beyond an edge is of a localised state, and may lie inside the real gap, above all where HSE06's is too narrow. Another functional's values are for the same charges, from its own valence band, and may lie outside its own gap. They're left out where no such state was obtained in it, or its lowest isn't counted. A state isn't counted if a carrier has over 30% of its weight spread on the far half of the atoms, so shallow, hydrogen-like levels are missing, and such a donor or acceptor shows as charged across the gap. Nor is one in which the host breaks down at an extreme charge, by joining its anions with more holes than the parts bring or by further atoms leaving their sites, though most that have a milder charge's shape do count, as do most pairs with v_O at +2. Such states weren't searched in full. A state's energy is its cell's less the perfect cell's, with its electrons exchanged at the valence band's top and no reservoir for its atoms. Its nearest atoms are in Å from its middle. An atom's moment is the spin in its share of the cell, which can be a neighbour's dangling bond's. A small v is a vacancy.", "notes_with_values_in_HSE06_unless_they_name_another_method": [], "band_gap_eV": {"HSE06": 1.14, "r2SCAN": 0.77}, "stable_charges_in_HSE06": [1], "charge_transition_levels": [], "states": [{"method": "HSE06, with r²SCAN's change to the finer mesh in its energy", "charge": 1, "stable_for_fermi_levels_eV": [0.0, 1.14], "net_spin_μB": 0, "structure": "One Li lies between the sites, with 10 Si at 2.44 to 2.75 Å.", "energy_eV": {"HSE06": -205.325}, "of_which_Kumagai_Oba_correction_eV": 0.122, "nearest_atoms": ["Li 0.00 0.00 0.00", "Si 1.41 -1.40 -1.41", "Si 1.41 1.41 1.41", "Si -1.41 -1.41 1.41", "Si -1.41 1.41 -1.41", "Si 0.00 -2.74 0.00", "Si -2.74 0.00 0.00", "Si 0.00 0.01 -2.74", "Si 0.00 0.00 2.74", "Si 2.74 0.00 0.00", "Si 0.00 2.75 0.00"]}], "search": {"charges_tried": [-1, 0, 1, 2, 3], "r2SCAN_relaxations_in_the_small_cell": 183, "r2SCAN_relaxations_in_the_main_cell": 5, "HSE06_relaxations": 1}, "host_crystal": {"lattice": "relaxed in r²SCAN", "primitive_cell_Å": ["0.0000 2.7221 -2.7221", "-2.7221 -2.7221 0.0000", "0.0000 2.7221 2.7221"], "atoms_Å": ["Si -2.0415 0.6805 -2.0416", "Si -0.6805 2.0416 2.0416"], "static_permittivity_in_r2SCAN_xx_yy_zz": [11.7, 11.7, 11.7], "supercells": {"small": {"atoms": 64, "nearest_image_Å": 10.9}, "main": {"atoms": 216, "nearest_image_Å": 16.3, "matrix": [[-3, -6, -3], [-3, 0, 3], [-3, 0, -3]], "k_point": [0.23, -0.23, -0.25]}, "large": {"atoms": 512, "nearest_image_Å": 21.8}}}, "run_times": ["search of many r²SCAN relaxations, four at a time, in the small cell, 5 runs (65 atoms): 259 to 699 s each on 16 vCPUs (AMD EPYC).", "r²SCAN relaxation, in the main cell, 6 runs: 70 to 189 s each on 8 vCPUs (AMD EPYC).", "HSE06 band edges, in the primitive cell (2 atoms): 7 s on 32 vCPUs (AMD EPYC).", "r²SCAN band edges, in the primitive cell, 2 runs (2 atoms): 6 to 14 s each on 32 vCPUs (AMD EPYC).", "HSE06 relaxation, in the main cell, 2 runs: 7 s each on one H100.", "r²SCAN single point, in the main cell on 2×2×2 k-points, 3 runs: 87 to 134 s each on 16 vCPUs (AMD EPYC).", "r²SCAN single point, in the main cell: 52 s on 8 vCPUs (AMD EPYC).", "r²SCAN relaxation, in the large cell: 113 s on 32 vCPUs (AMD EPYC).", "r²SCAN relaxation, in the large cell: 8 s on one H100."]}